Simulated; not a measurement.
{"material": "amorphous Si₅₄Y₄₀B₆ oxynitride with 35% N", "nominal_atomic_percent": {"B": 2.39, "N": 21.04, "O": 39.07, "Si": 21.54, "Y": 15.96}, "how_its_cells_were_made": "The learned potential PET-MAD-S 1.6 cooled 6 melts of about 101 atoms (starting temperature 4000 to 4500 K) at 110 to 120 K/ps, with its pressure corrected to DFT's, to 45% of their starting temperature, and then to 300 K in a few ps. VASP, in r²SCAN+rVV10 without spin, then relaxed each glass's atoms and volume at 0 K. Springs kept the hot anions from pairing. So fast a quench leaves more disorder than a real glass has, and the composition may really crystallise or unmix.", "cell": "Number 4 of 6. One cell's values scatter about the glass's.", "atoms_in_the_cell": {"B": 3, "N": 21, "O": 39, "Si": 21, "Y": 16}, "structure": {"method": "A learned potential's quench, last relaxed in r²SCAN+rVV10 by our DFT code.", "cubic_cell_side_angstrom": 10.91, "positions_angstrom": {"B": [[8.32, 8.25, 1.63], [7.13, 5.63, 0.48], [6.65, 8.69, 1.04]], "N": [[8.06, 2.57, 10.26], [9.88, 4.4, 0.12], [5.53, 9.32, 0.52], [6.74, 0.75, 8.49], [10.24, 5.21, 2.76], [7.56, 5.5, 10.03], [8.49, 3.03, 2.21], [7.11, 8.42, 2.38], [7.82, 8.32, 5.36], [10.04, 9.19, 7.44], [1.5, 0.49, 1.17], [7.29, 8.95, 7.78], [6.07, 6.3, 6.95], [8.03, 0.38, 0.48], [3.87, 1.27, 10.73], [2.04, 8.54, 5.54], [4.58, 1.99, 7.12], [8.78, 6.59, 7.24], [5.27, 10.43, 6.26], [10.82, 9.21, 10.18], [2.12, 7.35, 3.29]], "O": [[10.29, 1.63, 0.88], [9.59, 8.19, 2.01], [5.76, 5.64, 0.71], [8.65, 10.87, 5.87], [1.82, 8.12, 8.51], [0.98, 5.12, 7.36], [2.2, 3.01, 6.31], [9.5, 4.07, 8.52], [1.75, 7.2, 0.29], [1.24, 2.85, 2.53], [4.48, 8.38, 3.81], [3.1, 9.53, 10.71], [6.67, 0.69, 3.21], [7.91, 5.64, 1.61], [10.61, 7.6, 4.71], [10.44, 3.1, 6.3], [0.94, 4.64, 4.77], [0.18, 1.26, 4.39], [2.71, 0.38, 5.83], [1.65, 3.02, 0.01], [3.81, 10.73, 2.1], [2.7, 3.12, 8.79], [6.45, 3.59, 8.3], [0.76, 9.73, 3.26], [0.98, 0.04, 8.13], [10.87, 6.7, 9.33], [4.07, 4.71, 7.3], [8.34, 4.57, 4.68], [3.59, 5.36, 1.92], [7.82, 8.25, 0.26], [4.14, 4.01, 10.64], [3.71, 6.43, 5.46], [4.4, 1.55, 4.37], [4.76, 9.68, 8.68], [5.37, 3.18, 1.95], [9.45, 0.44, 8.97], [5.4, 4.46, 4.96], [4.46, 7.35, 9.95], [7.13, 2.37, 6.17]], "Si": [[8.02, 0.93, 9.69], [3.04, 0.06, 0.68], [4.89, 5.49, 6.03], [3.44, 3.19, 7.33], [8.58, 9.42, 6.53], [3.23, 7.7, 4.59], [6.09, 10.19, 7.75], [6.26, 2.17, 7.54], [4.73, 4.46, 1.24], [0.93, 2.06, 1.16], [4.58, 8.94, 10.12], [8.64, 4.13, 9.89], [3.19, 2.69, 10.29], [4.29, 0.87, 5.83], [9.22, 4.56, 1.64], [7.35, 7.38, 6.75], [10.6, 10.15, 8.77], [1.01, 7.87, 9.93], [0.91, 4.0, 6.22], [1.0, 8.39, 4.12], [8.66, 1.98, 0.88]], "Y": [[10.09, 3.25, 3.98], [6.48, 2.82, 3.99], [10.57, 0.84, 6.35], [10.46, 10.16, 1.33], [0.54, 4.58, 9.48], [8.8, 6.67, 3.81], [8.84, 7.57, 9.28], [6.31, 9.69, 4.19], [0.27, 7.23, 6.89], [8.11, 4.44, 6.81], [5.41, 5.48, 9.11], [3.58, 7.68, 1.56], [5.79, 0.78, 1.3], [2.76, 9.74, 7.37], [2.17, 0.74, 3.63], [1.49, 5.23, 2.78]]}}, "density": {"method": "The volume that VASP's r²SCAN+rVV10 gave after the learned potential's quench.", "known_error": "It was 4% from the measured density (root mean square) in 45 oxide glasses and dense films.", "g_per_cm3": 3.79}, "thermal_conductivity": {"method": "Calculated by the harmonic theory of Allen and Feldman, in r²SCAN+rVV10 without spin, by our plane-wave PAW DFT code. That relaxed the cell's atoms again at its volume, to 0.003 eV/Å, and found its force constants by perturbation theory, at 500 eV and Γ. They were interpolated to 4×4×4 wavevectors, with the long-ranged forces of the Born charges. A mode's diffusivity sums its couplings to the others by the heat flux, and we gave that sum's delta function a Gaussian's standard deviation of 1.4 meV, which is four spacings of the lower half of the modes. The modes have Bose–Einstein statistics, and the structure is frozen at every temperature. Anharmonicity, the long free paths of sound waves, any electrons' heat and a film's interfaces are left out.", "known_error": "It usually reads low, and it failed its check on films. For about 55 bulk oxide glasses at room temperature, it gave a median 0.8 of the measured value, and 0.65 to 1.1 for eight in ten. About a quarter of those were measured as diffusivities, which we multiplied by our own heat capacities. For 19 oxide and nitride films the median was 0.8 too, but that range was 0.5 to 1.6, and it predicted the changes between one laboratory's films no better than assuming none. In–Zn and In–Ga–Zn oxides read 0.45 to 0.75, and no oxide of Hf or Zr could be checked. Other temperatures are nearly unchecked, and the cold values can be much lower still, as Si₃N₄'s was at 100 K.", "at_300_k_w_per_m_k": 0.771, "along_x_y_and_z_at_300_k_w_per_m_k": [0.776, 0.74, 0.796], "by_temperature_w_per_m_k": {"100 K": 0.4, "150 K": 0.546, "200 K": 0.647, "250 K": 0.718, "300 K": 0.771, "400 K": 0.841, "500 K": 0.883, "600 K": 0.91}}, "dielectric_response": {"method": "Perturbation theory in r²SCAN+rVV10 by our DFT code, on a shifted 2×2×2 mesh, with the ions' part from the harmonic modes at Γ. One soft mode can dominate that part in a cell.", "known_error": "These weren't themselves checked against measurements. In 356 oxide cells both constants were a median 2% above those of a method in VASP, whose static constant erred by about 25% against measured oxides. That one was 1.6 to 1.8 times too high for five of nine films with much La or Zr, and only 0.4 to 0.6 of the four highest measured constants, those of Nb₂O₅, SrTa₂O₆, LaLuO₃ and a bismuth borate.", "electronic_dielectric_constant": 3.54, "static_dielectric_constant": 11.6, "mean_born_charges_e": {"B": 1.99, "N": -2.4, "O": -2.06, "Si": 3.12, "Y": 3.7}}, "run_times": ["r²SCAN+rVV10 relaxation, perturbation theory with a field and Allen–Feldman sums in our DFT code (100 atoms): 462 s on 16 vCPUs (AMD EPYC)."]}